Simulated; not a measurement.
{"formula": "Ti2VSbN", "space_group": "Cmcm", "property": "electric field gradients and quadrupole couplings", "method": {"name": "r²SCAN", "program": "dft", "known_error": "In our tests on 74 crystals, none a known magnet or with a U, 83 quadrupole couplings lay typically 10% from the measured ones, but small ones can be far off, and in four salts with nearly degenerate d orbitals Fe's Mössbauer splittings were mostly 1.6 to 3 times too large."}, "notes": ["The gradients are for atoms at rest. Vzz is the tensor's principal value of largest size. A coupling is the size of eQVzz/h, for the isotope's tabulated quadrupole moment Q (Stone, IAEA, INDC(NDS)-0833, 2021).", "Spin–orbit coupling is left out, which can move the gradients at and beside Sb. In our tests it moved some heavy elements' by next to nothing, and Bi's in Bi₂Se₃ by over half.", "The gradients are those of the magnetic state, whose order, uneven filling of the orbitals or slight distortion can give a site a gradient or an asymmetry that the structure's symmetry forbids. Where it makes a site's atoms differ, the largest is given. An NQR line leaves out the hyperfine field of that order, which would split it.", "The remaining notes are on the crystal's structure and ground state.", "r²SCAN can give a metal moments that are too large, or that the real one lacks, and can choose the wrong order."], "caution": "Some of these results are doubtful; see the notes after them.", "values": {"sites": {"Ti": {"Vzz_1e21_V_per_m2": 1.24, "asymmetry": 0.2, "isotope": "49Ti", "quadrupole_coupling_size_MHz": 7.43, "highest_NQR_line_MHz": 1.59}, "V": {"Vzz_1e21_V_per_m2": -4.87, "asymmetry": 0.05, "isotope": "51V", "quadrupole_coupling_size_MHz": 6.12, "highest_NQR_line_MHz": 1.31}, "Sb": {"Vzz_1e21_V_per_m2": 22.1, "asymmetry": 0.33, "Vzz_axis": "along a (towards a neighbouring Sb)", "isotope": "121Sb", "quadrupole_coupling_size_MHz": 290, "highest_NQR_line_MHz": 85.1}, "N": {"Vzz_1e21_V_per_m2": -0.39, "asymmetry": 0.71, "isotope": "14N", "quadrupole_coupling_size_MHz": 0.191, "highest_NQR_line_MHz": 0.177}}}, "structure": {"cell": {"a": 3.103, "b": 11.877, "c": 7.899}, "sites": [["Ti", "8f", 0, 0.3879, 0.0551], ["V", "4c", 0, 0.0374, 0.25], ["Sb", "4c", 0, 0.7337, 0.25], ["N", "4a", 0, 0, 0]], "relaxed_in": "r²SCAN", "starting_structure": "a calculated one, made by putting other elements into a structure from the Materials Project or the Crystallography Open Database and relaxing it with the learned potential PET-OMat"}, "ground_state": {"method": "r²SCAN", "program": "dft", "energy_above_hull_meV_per_atom": 80, "magnetic_order": "antiferromagnetic"}, "notes_on_the_results": {"notes": ["By Löwdin's projections, Sb's p orbital along the axis of Vzz holds 1.09 electrons, and the two across it 1.35 each on average. These counts move charge from anions to cations, so they compare only between sites with like neighbours, and to about 0.03 electron. In our tests such counts followed large changes of a gradient, but not always those of about 10%.", "At Ti, V and N, a coarser mesh of k-points may change the gradient by up to a quarter, or by 0.04 × 10²¹ V/m² where it is small."]}, "run_times": {"this_property": ["r²SCAN single point with electric field gradients, 2 runs (20 atoms, spin-polarised): 58 s (320 k-points) and 1.9 min (648 k-points) on 16 vCPUs (AMD EPYC).", "r²SCAN single point (20 atoms, 320 k-points, spin-polarised): 77 s on 16 vCPUs (AMD EPYC).", "Together these used 67 vCPU-minutes."]}}